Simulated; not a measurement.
{"formula": "NaAcTc2O8", "space_group": "I-4", "property": "Bader charges", "method": {"name": "r²SCAN, with Bader's analysis of the density", "program": "our DFT code", "known_error": "In our tests on over 100 crystals, our DFT code's and VASP's mean charges of an element differed by 0.01 e in the median, and by about 0.3 e at most, in perchlorates, where our DFT code's match a calculation with all the electrons."}, "notes": ["A Bader charge is not an oxidation state: in a salt it's usually smaller, and in an alloy it also counts how the atoms share the space.", "Our own script averages the atoms' charges, and gives any maximum of the density on a bond between two like atoms of a non-metal or metalloid to those atoms.", "The values leave out spin–orbit coupling.", "The remaining notes are on the crystal's structure and ground state.", "r²SCAN can choose the wrong magnetic order, or give one to a crystal that really has none."], "caution": "The crystal's structure or ground state is in some doubt; see the notes after the results.", "values": {"mean_charges_e": {"Na": 0.91, "Ac": 2.41, "Tc": 2.43, "O": -1.02}, "mean_basin_volumes_Å3": {"Na": 8.9, "Ac": 20.7, "Tc": 11.0, "O": 15.4}}, "structure": {"cell": {"a": 5.424, "c": 11.856}, "sites": [["Na", "2a", 0, 0, 0], ["Ac", "2c", 0, 0.5, 0.25], ["Tc", "2b", 0, 0, 0.5], ["Tc", "2d", 0, 0.5, 0.75], ["O", "8g", 0.1413, 0.2385, 0.4214], ["O", "8g", 0.1358, 0.7455, 0.8262]], "relaxed_in": "r²SCAN", "starting_structure": "a calculated one from the Alexandria database"}, "ground_state": {"method": "r²SCAN", "program": "our DFT code", "energy_above_hull_meV_per_atom": 41, "magnetic_order": "ferrimagnetic"}, "notes_on_the_results": {"notes": ["The remaining notes are on the crystal's structure and ground state.", "Its opposed Tc moments are equal, as in an antiferromagnet, and it counts as ferrimagnetic only because no symmetry relates their sites.", "Without a U, the gap in r²SCAN of a compound with moments on an open d shell can be several times too narrow."]}, "run_times": {"this_property": ["Our DFT code, r²SCAN single point with Bader charges (12 atoms, 600 k-points, spin-polarised): 41 s on 16 vCPUs (Intel Xeon)."]}}